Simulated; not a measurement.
{"formula": "InGa2", "space_group": "Imma", "property": "orbital make-up of the electronic states", "method": {"name": "r²SCAN, with Löwdin's projections of the states", "program": "our DFT code", "known_error": "In our tests on 61 crystals, our DFT code and VASP agreed within 0.05 eV on a centre and 1 point on a share nine times in ten, but another choice of orbitals often changes a share by 10 to 60% of itself, and typically moves a centre by 0.1 eV, or by 0.3 for an early metal's d and 0.7 for a metal's p."}, "notes": ["Our DFT code projects the states on free atoms' orbitals, made orthogonal by Löwdin's method, and our own script averages over energy, so counts and shares are approximate.", "A shell's centre is the mean energy of the middle 80% of its filled states, over all its element's atoms, and its marks are the means around their 10% and 90% points. Its count includes its share of the bonds, so a formally empty shell has one too.", "Energies are from the Fermi level, and states are counted down to −17 eV. A shell may have gaps between its marks, so its centre is a mean and needn't be a level. Weight in a distant band can pull a mark far out, and the centre too.", "Densities of states are of both spins, and are converged to about 5%, except beside narrow peaks and in dips. Those at the Fermi level are averaged over about 0.1 eV, so beside a steep edge they take in its tail.", "The rest of the states lies in shells that aren't named, such as most elements' outer s, or in no orbital, as between the atoms.", "These states are calculated without spin–orbit coupling, which would split In 5p."], "structure": {"cell": {"a": 4.101, "b": 7.87, "c": 7.857}, "sites": [["In", "4e", 0, 0.25, 0.086], ["Ga", "8h", 0, 0.0732, 0.648]], "relaxed_in": "r²SCAN", "starting_structure": "a calculated one from the Alexandria database"}, "values": {"filled_shells": {"In 5s": {"electrons_per_atom": 1.3, "centre_eV": -4.13, "lower_mark_eV": -8.3, "upper_mark_eV": -0.9}, "In 5p": {"electrons_per_atom": 1.4, "centre_eV": -4.06, "lower_mark_eV": -9.1, "upper_mark_eV": -0.6}, "Ga 4s": {"electrons_per_atom": 1.1, "centre_eV": -5.87, "lower_mark_eV": -9.8, "upper_mark_eV": -1.6}, "Ga 4p": {"electrons_per_atom": 2.0, "centre_eV": -3.73, "lower_mark_eV": -8.4, "upper_mark_eV": -0.6}}, "states_at_the_fermi_level_per_eV_per_atom": 0.41, "mean_states_per_eV_per_atom_in_ranges_from_the_fermi_level": {"−1.5 to 0 eV": 0.41, "−0.3 to 0 eV": 0.4, "0 to 0.3 eV": 0.43, "0 to 1.5 eV": 0.38}, "shares_at_the_fermi_level_percent": {"Ga 4p": 55, "In 5p": 21, "Ga 4s": 11, "In 5s": 11, "the rest": 2}, "states_at_the_fermi_level_per_eV_per_atom_of_its_element": {"In 5s": 0.13, "In 5p": 0.26, "Ga 4s": 0.069, "Ga 4p": 0.33}}, "ground_state": {"method": "r²SCAN", "program": "our DFT code", "energy_above_hull_meV_per_atom": 60, "magnetic_order": "none"}, "notes_on_the_results": {"notes": ["Within 1.5 eV of the Fermi level the density of states, per eV and atom and averaged over about 0.1 eV, is highest (0.43) at +0.20 eV. Within 1.5 eV of the Fermi level it is lowest (0.35) at +1.20 eV."]}, "run_times": {"this_property": ["Our DFT code, r²SCAN single point with density of states (6 atoms, 10×10×10 k-mesh, 18×18×18 k-mesh for the density of states): 36 s on 16 vCPUs (AMD EPYC)."]}}